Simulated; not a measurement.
{"formula": "Ca3Al2As4", "space_group": "C2/c", "property": "point defect", "of": {"defect": "interstitial Al"}, "method": {"name": "HSE06 supercell at one k-point, with the atoms held where r²SCAN left them after a search in PBEsol, and corrected for its size", "program": "VASP 6.6.1, with our DFT code for the band gap and the permittivities, and pydefect 0.10.1 for the correction", "known_error": "This sort of defect wasn't checked systematically, but donors' levels deeper than 0.1 eV were 0.3 eV from measured ones on average, and anion vacancies' 0.5 eV."}, "notes": ["Charges from +3 to −1 were calculated, in a supercell of 54 atoms whose images lie 10.1 Å apart. There, at one mean-value k-point, away from Γ, VASP relaxed 15 defect structures with PBEsol, and then, with r²SCAN, the best at each charge that the defect held. A relaxation stops, often at its first step in the second functional, once it is predicted to gain under 4 meV more in the first or 8 meV in the second, and that gain is counted. One that runs out of steps may have up to 50 meV left. The size correction (after Kumagai and Oba) uses a static permittivity of 14 to 24 by axis.", "Each charge's spin was chosen in PBEsol, at a k-point that splits degenerate levels, so a higher one may be the true one. Only its likeliest places were calculated, so a lower one may have been missed. Only the nearest neighbours are listed, so longer bonds may be left out.", "The remaining notes are on the crystal's structure and ground state.", "The gap in r²SCAN is typically 20 to 30% too narrow, by our tests."], "caution": "Some of these results are doubtful; see the notes after them.", "structure": {"cell": {"a": 12.982, "b": 10.108, "c": 6.636, "beta": 90.79}, "sites": [["Ca", "4e", 0, 0.0988, 0.25], ["Ca", "8f", 0.1214, 0.372, 0.9758], ["Al", "8f", 0.2038, 0.1241, 0.5891], ["As", "8f", 0.1115, 0.3294, 0.4763], ["As", "8f", 0.1544, 0.088, 0.9381]], "relaxed_in": "r²SCAN", "starting_structure": "a calculated one from the Materials Project"}, "values": {"host_band_gap_eV": 1.73, "stable_charges": [3, 2, 1, 0, -1], "transition_levels": [{"charges": "+3/+2", "above_valence_band_eV": 0.72, "below_conduction_band_eV": 1.01}, {"charges": "+2/+1", "above_valence_band_eV": 0.9, "below_conduction_band_eV": 0.83}, {"charges": "+1/0", "above_valence_band_eV": 1.24, "below_conduction_band_eV": 0.49}, {"charges": "0/-1", "above_valence_band_eV": 1.3, "below_conduction_band_eV": 0.43}]}, "ground_state": {"method": "r²SCAN", "program": "our DFT code", "energy_above_hull_meV_per_atom": 0, "magnetic_order": "none"}, "notes_on_the_results": {"notes": ["VASP then ran HSE06 on five of the defect's structures and on the perfect cell, with the atoms held. Those are the states that were stable in r²SCAN or might become so, and the hybrid hasn't tested any other charge. The valence-band top is the perfect cell's highest level, moved by r²SCAN's step from its k-point to the true top, and the gap of 1.7 eV is HSE06's by our DFT code.", "As the Fermi level rises through the gap, the defect's charge goes from +3 to +2, then +1, then 0, then −1. (+3/+2) lies 0.72 eV above the valence-band top and 1.01 eV below the conduction-band bottom. (+2/+1) lies 0.90 eV above the valence-band top and 0.83 eV below the conduction-band bottom. (+1/0) lies 1.24 eV above the valence-band top and 0.49 eV below the conduction-band bottom. (0/−1) lies 1.30 eV above the valence-band top and 0.43 eV below the conduction-band bottom.", "Counting from the valence-band top, the study from r²SCAN's energies, in the same gap, has (+3/+2) at 0.66 eV; (+2/+1) at 0.92 eV; (+1/0) at 1.16 eV; (0/−1) at 1.28 eV.", "At a charge of +3, it has 4 As at 2.46 to 2.53 Å. At a charge of +2, with one unpaired electron, it has 4 As at 2.50 to 2.63 Å. At a charge of +1, it has 4 As at 2.60 to 2.71 Å, 3 Ca at 3.01 to 3.17 Å and 2 Al at 3.03 to 3.06 Å. At a charge of 0, with one unpaired electron and 40% of the atoms' spin on one Al and one Ca, it has 4 As at 2.66 to 2.85 Å, 2 Al at 2.87 to 3.03 Å and 3 Ca at 2.91 to 3.16 Å. At a charge of −1, it has 3 Al at 2.62 to 2.88 Å, 4 As at 2.70 to 2.95 Å and 4 Ca at 2.82 to 3.48 Å, and one Ca atom has moved 0.9 Å away from it.", "The charges +2 and 0 are stable by 0.09 eV at most, which is within this method's error, so they may not all be stable.", "Another form of this crystal is 4 meV per atom lower, so this one may be unstable to a distortion that this supercell can't hold."]}, "run_times": {"this_property": ["Our DFT code, r²SCAN single point (18 atoms, 24 k-points): 9 s on 4 vCPUs (AMD EPYC).", "Our DFT code, HSE06 single point with band energies (18 atoms, 36 k-points, bands at 1 k-point): 2.3 min on 32 vCPUs (AMD EPYC).", "Our DFT code, r²SCAN single point with band energies (18 atoms, 50 k-points, bands at 4 k-points): 15 s on 4 vCPUs (AMD EPYC).", "Our DFT code, r²SCAN DFPT Γ-point phonons, permittivity and Born charges with their ground state (18 atoms, 54 k-points, further k-points of its own for the field's response): 3.0 min on 16 vCPUs (AMD EPYC).", "pydefect, finite-size charge corrections, 21 runs: 2 to 4 s each on 4 vCPUs, summing to 46 s.", "Its runs, timed or not, include those on the perfect crystal, and the semilocal search for the defect's structures."]}}